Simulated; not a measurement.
{"formula": "Tl3Pm2YSe6", "space_group": "C2/m", "property": "band gap", "method": {"name": "HSE06, without phonons or spin–orbit coupling, but for the values that name the coupling", "program": "our DFT code", "known_error": "In our tests on six semiconductors with 4f electrons in the core, HSE06's gap was narrower than the measured one, mostly an edge of absorption, by 0.35 eV on average and by up to 0.6."}, "notes": ["Real 4f levels can lie within the gap, and absorb light below it.", "Coordinates of k are in the reciprocal axes of the conventional cell.", "The remaining notes are on the crystal's structure and ground state.", "Pm is calculated as trivalent, with its 4f electrons held in the core, so their moment and levels are left out. Its PAW file is pslibrary's, regenerated with an added f projector that was set by agreement with VASP.", "The ground state's values with spin–orbit coupling are our DFT code's without it, plus the changes that VASP finds in r²SCAN, since our DFT code can't add it with our PAW files that hold 4f electrons in the core."], "values": {"band_gap_eV": 1.69, "gap_type": "indirect", "valence_top_at": "zone-boundary point k = (0, 0, 0.5)", "conduction_bottom_at": "zone-boundary point k = (0.5, 0.5, −0.5)", "least_direct_gap_eV": 2.31, "least_direct_gap_at": "zone-boundary point k = (0, 0, 0.5)", "band_gap_with_spin_orbit_eV": 1.66, "least_direct_gap_with_spin_orbit_eV": 2.11}, "structure": {"cell": {"a": 7.295, "b": 12.632, "c": 8.054, "beta": 107.57}, "sites": [["Tl", "2a", 0, 0, 0], ["Tl", "4g", 0, 0.3318, 0], ["Pm", "4h", 0, 0.1665, 0.5], ["Y", "2d", 0, 0.5, 0.5], ["Se", "4i", 0.2434, 0, 0.7114], ["Se", "8j", 0.2332, 0.3365, 0.7094]], "relaxed_in": "r²SCAN+rVV10", "starting_structure": "a calculated one from the Alexandria database"}, "ground_state": {"method": "r²SCAN+rVV10", "program": "our DFT code", "energy_above_hull_meV_per_atom": 2, "band_gap_eV": 1.37, "band_gap_with_spin_orbit_eV": 1.34, "magnetic_order_without_4f_moments": "none"}, "notes_on_the_results": {"notes": ["The gap with spin–orbit coupling is HSE06's, less the 0.03 eV that the coupling takes from the gap in VASP's r²SCAN on this structure. That is only an estimate. The least direct gap with it is estimated in the same way. The coupling can't be added in our DFT code, since our PAW files with 4f electrons in the core are only scalar-relativistic."]}, "run_times": {"this_property": ["Our DFT code, HSE06 single point with band energies (12 atoms, 45 k-points, bands at 7 k-points): 5.5 min on 16 vCPUs (Intel Xeon)."]}}